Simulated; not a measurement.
{"formula": "C16H28N6O18P4Zn2", "space_group": "P-1", "property": "band gap under pressure", "method": {"name": "r²SCAN+rVV10, from cells of slightly less and more volume with the shape and atoms relaxed, at 0 K", "program": "dft", "known_error": "In our tests of r²SCAN on nine mostly stiff crystals without moments, the gap's dE/d ln V was on average 1.0 eV from the measured one and its dE/dP 7 meV per GPa, though a soft crystal's error per GPa can be many times that."}, "notes": ["Its molecules, chains or layers are only weakly bound to one another, so the modulus, and any slope per GPa, is rough.", "The remaining notes are on the crystal's structure and ground state.", "The gap in r²SCAN+rVV10 is typically 20 to 30% too narrow, by our tests."], "caution": "Some of these results are doubtful; see the notes after them.", "values": {"gap_slope_with_pressure_meV_per_GPa": -17.9, "gap_slope_with_log_volume_eV": 0.47, "least_direct_gap_slope_with_log_volume_eV": 0.45, "hydrostatic_bulk_modulus_GPa": 26.2}, "structure": {"cell": {"a": 8.77, "b": 8.834, "c": 10.054, "alpha": 76.34, "beta": 71.02, "gamma": 68.49}, "sites": [["N", "2i", 0.0154, 0.1534, 0.2109], ["N", "2i", 0.1527, 0.0541, 0.0133], ["N", "2i", 0.447, 0.4946, 0.1501], ["H", "2i", 0.0345, 0.5916, 0.8675], ["H", "2i", 0.0272, 0.7671, 0.5983], ["H", "2i", 0.0394, 0.9662, 0.5874], ["H", "2i", 0.1104, 0.8934, 0.2098], ["H", "2i", 0.1388, 0.2804, 0.8733], ["H", "2i", 0.2196, 0.9658, 0.941], ["H", "2i", 0.2485, 0.5907, 0.0499], ["H", "2i", 0.2709, 0.3898, 0.1455], ["H", "2i", 0.3488, 0.5218, 0.6319], ["H", "2i", 0.3738, 0.389, 0.8776], ["H", "2i", 0.3842, 1.0167, 0.3607], ["H", "2i", 0.3747, 0.5469, 0.2435], ["H", "2i", 0.4619, 0.7229, 0.0359], ["H", "2i", 0.4686, 0.6193, 0.8248], ["Zn", "2i", 0.2854, 0.2586, 0.5373], ["C", "2i", 0.0229, 0.285, 0.1062], ["C", "2i", 0.0233, 0.4814, 0.4233], ["C", "2i", 0.0734, 0.8404, 0.6394], ["C", "2i", 0.095, 0.0152, 0.1518], ["C", "2i", 0.1089, 0.222, 0.9813], ["C", "2i", 0.2671, 0.7705, 0.6141], ["C", "2i", 0.3391, 0.4713, 0.074], ["C", "2i", 0.4505, 0.3981, 0.9397], ["P", "2i", 0.3407, 0.8951, 0.6903], ["P", "2i", 0.3624, 0.764, 0.4215], ["O", "2i", 0.0764, 0.4345, 0.6512], ["O", "2i", 0.1581, 0.3663, 0.3855], ["O", "2i", 0.2298, 0.073, 0.6675], ["O", "2i", 0.2772, 0.678, 0.3704], ["O", "2i", 0.3146, 0.8263, 0.847], ["O", "2i", 0.3192, 0.9481, 0.3502], ["O", "2i", 0.3153, 0.61, 0.6895], ["O", "2i", 0.4463, 0.3173, 0.6], ["O", "2i", 0.4702, 0.1323, 0.3826]], "relaxed_in": "r²SCAN+rVV10", "starting_structure": "a measured one from the Crystallography Open Database"}, "ground_state": {"method": "r²SCAN+rVV10", "program": "dft", "energy_above_hull_meV_per_atom": 198, "band_gap_eV": 4.05, "magnetic_order": "none"}, "notes_on_the_results": {"notes": ["With 2% less and more volume (steps of 0.02 in ln V), and the shape and atoms relaxed, the pressure changes by +0.57 and −0.48 GPa, which is a bulk modulus of 26.2 GPa. Each 1% of volume changes a by 0.51%, b by 0.36% and c by 0.25%, and the angles too.", "The r²SCAN+rVV10 gap changes by −10 meV when squeezed and by +9 meV when stretched, so dE/d ln V is 0.47 eV and dE/dP is −17.9 meV per GPa.", "The least direct gap changes by −9 meV when squeezed and by +9 meV when stretched, so its dE/d ln V is 0.45 eV and its dE/dP is −17.2 meV per GPa.", "A slope of under 1 eV in the volume is within the method's error, so even its sign is unsure."]}, "run_times": {"this_property": ["r²SCAN+rVV10 relaxation in a fixed cell, 11 runs (74 atoms, 80 k-points): from 39 s (1 step) to 8.2 min (9 steps) on 16 vCPUs, summing to 31 min.", "r²SCAN+rVV10 single point with band energies, 3 runs (74 atoms, 18 k-points): from 29 s to 43 s (both of those: bands at 64 k-points) on 16 vCPUs, summing to 1.7 min.", "Together these used 8.8 vCPU-hours."]}}